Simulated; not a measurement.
{"formula": "Y8As3PTe4", "space_group": "R-3m", "property": "relaxed structure and formation energy", "method": {"name": "r²SCAN+rVV10", "program": "dft"}, "notes": ["A learned potential took the relaxation's first steps, and DFT finished it. No distortion of lower symmetry was looked for, except any that an order of spins or orbitals brings, so the crystal may be unstable against one.", "The values with spin–orbit coupling rest on a further run, with no atom moved. All the others leave it out.", "The hull is built from a list of measured and predicted phases of these elements, in the same method. Most of those were relaxed by a learned potential and then loosely by DFT, which in a few left the potential's cell as it was.", "In our tests the cohesive energies of 22 transition metals missed by 0.4 eV per atom on average, and a compound carries its elements' errors in proportion.", "The states at the Fermi level are averaged over about 0.1 eV.", "A label such as Y1 counts that element's sites, in the structure's order.", "Our list of phases has no other structure of this formula, so none was compared."], "structure": {"cell": {"a": 8.335, "c": 21.073}, "sites": [["Y", "6c", 0, 0, 0.2395], ["Y", "18h", 0.1639, 0.8361, 0.5718], ["As", "9d", 0.5, 0, 0.5], ["P", "3b", 0, 0, 0.5], ["Te", "3a", 0, 0, 0], ["Te", "9e", 0.5, 0, 0]], "relaxed_in": "r²SCAN+rVV10", "before_relaxation": {"source": "a calculated one from the Alexandria database", "space_group": "R-3m", "cell": {"a": 8.372, "c": 21.255}, "sites": [["Y", "6c", 0, 0, 0.2392], ["Y", "18h", 0.1636, 0.8364, 0.5715], ["As", "9d", 0.5, 0, 0.5], ["P", "3b", 0, 0, 0.5], ["Te", "3a", 0, 0, 0], ["Te", "9e", 0.5, 0, 0]]}}, "values": {"formation_energy_eV_per_atom": -1.786, "energy_above_hull_meV_per_atom": 14, "cohesive_energy_eV_per_atom": 5.38, "band_gap_eV": 0.0, "states_at_fermi_level_per_eV_per_atom": 0.4, "unenhanced_sommerfeld_coefficient_mJ_per_K2_per_mol_of_atoms": 0.94, "density_g_per_cm3": 5.81, "volume_Å3_per_atom": 26.41, "magnetic_order": "none", "formation_energy_with_spin_orbit_eV_per_atom": -1.781, "band_gap_with_spin_orbit_eV": 0.0, "states_at_fermi_level_with_spin_orbit_per_eV_per_atom": 0.4, "dimensions_of_bonding": 3, "is_polar": false, "nearest_neighbours_Å": {"Y–P": 2.81, "Y–As": 2.85, "Y–Te": 3.11}, "neighbours": {"Y1": "3 As at 2.85 Å and 3 Te at 3.11 Å [YAs₃Te₃ octahedron, angles 84 to 94°]", "Y2": "1 P at 2.81 Å, 2 As at 2.86 Å and 3 Te (2 at 3.11 and 1 at 3.16 Å) [YPAs₂Te₃ octahedron, angles 83 to 95°]", "As": "6 Y (2 at 2.85 and 4 at 2.86 Å)", "P": "6 Y at 2.81 Å", "Te1": "6 Y at 3.16 Å", "Te2": "6 Y at 3.11 Å"}, "shortest_distances_of_other_pairs_Å": {"Y–Y": 3.84}, "lowest_mixture_of_other_formulas": [{"formula": "Y2AsTe", "space_group": "P6_3/mmc", "share_of_atoms": 0.75, "formation_energy_eV_per_atom": -1.787, "structure_is_by_analogy": true}, {"formula": "Y2PTe", "space_group": "P6_3/mmc", "share_of_atoms": 0.25, "formation_energy_eV_per_atom": -1.838, "structure_is_by_analogy": true}], "energy_above_that_mixture_meV_per_atom": 14}, "notes_on_the_results": {"notes": ["Through its 3 As and 3 Te, Y1 shares edges with 12 Y, and corners with 6 Y (Y–As/Te–Y 180°). Through its 2 As, 1 P and 3 Te, Y2 shares edges with 12 Y, and corners with 6 Y (Y–P/As/Te–Y 180°).", "The formation energy is relative to hcp Y (ferromagnetic in r²SCAN+rVV10, unlike the real metal; the moments lower that metal by about 40 meV per Y atom), grey As, black P (measured enthalpies usually start from red P or else from white P, which lies higher) and trigonal Te.", "No lower state came from starting with parallel spins."], "on_the_method": {"known_error": "On compounds with a large volume per atom in our tests, it missed measured formation enthalpies by 0.06 eV per atom and volumes by 1.7% on average. Its competing phases and elements may have used any of our builds. Put on one zero, their energies agreed within 0.13 meV per atom in nine of ten, but about one magnetic run in fifty ended in another state."}}, "run_times": {"relaxation_and_ground_state": ["The learned potential PET-MAD, first guess at the structure, which DFT may not use (16 atoms): 12 s on 4 vCPUs (AMD EPYC).", "r²SCAN+rVV10 single point, 2 runs (16 atoms): 15 s (108 k-points, light settings) and 22 s (3×3×3 k-mesh, spin-polarised) on 4 vCPUs (AMD EPYC).", "r²SCAN+rVV10 single point, 3 runs (16 atoms): from 9 s (108 k-points, spin-polarised, light settings) to 20 s (8×8×8 k-mesh) on 16 vCPUs (AMD EPYC), summing to 40 s.", "r²SCAN+rVV10 relaxation (16 atoms, 98 k-points, 5 steps): 15 s on 16 vCPUs (AMD EPYC).", "r²SCAN+rVV10 single point with band energies (16 atoms, 5×5×5 k-mesh, bands at 65 k-points): 15 s on 16 vCPUs (AMD EPYC).", "r²SCAN+rVV10 single point with density of states (16 atoms, 4×4×4 k-mesh, 8×8×8 k-mesh for the density of states): 12 s on 16 vCPUs (AMD EPYC).", "r²SCAN+rVV10+SOC single point with density of states (16 atoms, 4×4×4 k-mesh, 8×8×8 k-mesh for the density of states): 50 s on 16 vCPUs (AMD EPYC).", "Together these used 38 vCPU-minutes."]}}